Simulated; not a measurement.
{"material": "amorphous Ta₅₀Al₅₀", "nominal_atomic_percent": {"Al": 50, "Ta": 50}, "how_its_cells_were_made": "The learned potential PET-MAD-S 1.6 cooled 6 melts of about 100 atoms (starting temperature 2800 to 3100 K) at 31 to 290 K/ps, with its pressure corrected to DFT's, to 45% of their starting temperature, and then to 300 K in a few ps. VASP, in r²SCAN at one k-point, without spin, then relaxed each glass's atoms and volume at 0 K. So fast a quench leaves more disorder than a real glass has, and the composition may really crystallise or unmix.", "cells": 6, "density": {"method": "The volume that VASP's r²SCAN gave after the learned potential's quench.", "known_error": "Against 31 measured amorphous metals it was 3% high on average, and its root-mean-square error in a change was 9%.", "g_per_cm3": 10.2}, "resistivity": {"method": "Calculated by the Kubo–Greenwood formula, in r²SCAN without spin, by our plane-wave PAW DFT code, at 500 eV on a shifted 3×3×3 mesh. The formula's delta function is broadened to a half-width of 0.1 eV at 1/e of its height. The cells' conductivities are averaged over the axes and then over the cells. The structure is VASP's relaxed one, with no thermal motion, so the temperature enters only by the Fermi function. Spin–orbit coupling, localisation beyond the cell, and a real sample's impurities, voids and surfaces are left out.", "known_error": "It narrowly missed our bar on 93 measured amorphous metals with under 40% of Mn, Fe and Co. It was about 10% low on average, and the root-mean-square error of the logarithm was 26% (32% among films), against 53% for one constant. By a split made afterwards, the 71 that are based on transition metals give 21% against 28%, with 83% of clearly different pairs in the right order, where our bar is 85%. All ten that measure over 300 µΩ cm came out at 0.4 to 0.7 of that. Only one of the 93 held nitrogen, and none was a boride or phosphide of an early transition metal.", "numerical_tests": "In tests on other cells, a 4×4×4 mesh moved seven resistivities by −2 to +7%. In PBEsol, 200 atoms moved three glasses' by about 1%, and raised a better conductor's by 19%. Our own sum on VASP's matrix elements agreed within 3% in three cells, in r²SCAN and PBEsol.", "cautions": ["Some of these results are doubtful; see the notes after them."], "at_300_k_microohm_cm": 207.0, "its_standard_error_over_the_cells": 5.0, "by_cell_microohm_cm": {"1": 213.0, "2": 211.0, "3": 187.0, "4": 204.0, "5": 219.0, "6": 212.0}, "at_other_broadenings_microohm_cm": {"0.05 eV": 213.0, "0.2 eV": 201.0, "0.4 eV": 189.0}, "notes_on_the_results": {"cautions": ["In cell 3, Bragg reflections are stronger than in most of our glasses, and such partial order can lower the resistivity.", "In cells 1, 2, 3, 4 and 5, the program found no broadening at which the conductivity is level at 300 K.", "The ten checked alloys that were calculated at over 200 µΩ cm came out at 0.5 to 1.4 of their measured values, and mostly too low."]}}, "thermal_conductivity": {"method": "The electrons' part is from the same Kubo–Greenwood sums, in r²SCAN without spin, by our plane-wave PAW DFT code. The vibrations' part is by the harmonic theory of Allen and Feldman, in r²SCAN without spin, by our plane-wave PAW DFT code. That relaxed the atoms of cells 1 and 2 again, and found the force constants by perturbation theory, at 500 eV and Γ with the levels smeared by 0.2 eV. They were interpolated to 4×4×4 wavevectors, and the theory's delta function was given a standard deviation of 0.57 meV. The structure is frozen at every temperature. Anharmonicity and the long free paths of sound waves are left out.", "known_error": "It failed our check on 17 totals from laboratories, with a root-mean-square error of the logarithm of 44%, against 42% for a guess from one resistivity for all. Without one paper's three Fe–Sn films, whose values are indirect, those are 27 and 39%. By a split made afterwards, the seven non-magnetic ones, all bulk glasses of Zr or Pd, give 9 and 15%, but are too few to judge by. The electrons' part has the resistivity's error. In five non-magnetic glasses the vibrations' part was 0.4 to 0.8 of what the measured total leaves after the Wiedemann–Franz law. Only room temperature was compared.", "total_at_300_k_w_per_m_k": 3.88, "electrons_part_at_300_k_w_per_m_k": 3.49, "their_lorenz_number_v2_per_k2": 2.41e-08, "vibrations_part_at_300_k_w_per_m_k": 0.39, "total_by_temperature_w_per_m_k": {"100 K": 1.5, "150 K": 2.11, "200 K": 2.7, "250 K": 3.29, "300 K": 3.88, "400 K": 5.11, "500 K": 6.38, "600 K": 7.69}}, "thermopower": {"method": "The same Kubo–Greenwood sums, in r²SCAN without spin, by our plane-wave PAW DFT code.", "known_error": "It isn't converged in the mesh or the broadening, and halving or doubling that flipped its sign in about a third of 270 alloys. In three papers' nine glasses, eight of them based on Ca or Ga, its sign was right, and its root-mean-square error was 4 µV/K, against 6 for guessing zero. It didn't follow their changes with composition.", "at_300_k_microvolt_per_k": 0.2, "its_standard_error_over_the_cells": 1.0, "at_other_broadenings_microvolt_per_k": {"0.05 eV": -2.8, "0.2 eV": 0.7}}, "density_of_states": {"method": "Our sums over the same levels, in r²SCAN without spin, by our plane-wave PAW DFT code, each broadened by exp(−x²/s²) with s = 0.15 eV, and counting both spins.", "known_error": "It wasn't checked against measurements. A measured Sommerfeld coefficient is larger than the bare one, by the electrons' coupling to vibrations and spins.", "at_the_fermi_level_per_ev_and_atom": 0.49, "bare_sommerfeld_coefficient_mj_per_k2_and_mole_of_atoms": 1.2, "by_depth_below_the_fermi_level_per_ev_and_atom": {"0.5 eV": 0.64, "1 eV": 0.8, "1.5 eV": 0.86, "2 eV": 0.81, "2.5 eV": 0.73, "3 eV": 0.6, "3.5 eV": 0.48, "4 eV": 0.41, "4.5 eV": 0.36, "5 eV": 0.32, "5.5 eV": 0.28, "6 eV": 0.25, "6.5 eV": 0.24, "7 eV": 0.21, "7.5 eV": 0.18, "8 eV": 0.16}}, "thermodynamics": {"method": "Our harmonic sums over the modes of cells 1 and 2, in r²SCAN without spin, by our plane-wave PAW DFT code, at constant volume and with no part for electrons or spins.", "known_error": "They weren't checked against measurements. They leave out anharmonicity, expansion, the glass transition and the configurational entropy.", "heat_capacity_j_per_g_k": {"100 K": 0.131, "150 K": 0.172, "200 K": 0.195, "250 K": 0.209, "300 K": 0.217, "400 K": 0.226, "500 K": 0.231, "600 K": 0.234}, "vibrational_entropy_at_300_k_j_per_k_and_mole_of_atoms": 31.0, "zero_point_energy_mev_per_atom": 38.4}, "notes_on_the_results": {"remarks": ["4 of the 6 melts showed Bragg peaks at first, and ended amorphous only when cooled again, faster."]}, "run_times": ["r²SCAN ground state and Kubo–Greenwood sums in our DFT code, 6 runs (100 atoms): 168 to 193 s each on 16 vCPUs (AMD EPYC).", "r²SCAN relaxation, perturbation theory and Allen–Feldman sums in our DFT code, 2 runs (100 atoms): 529 to 550 s each on 16 vCPUs (AMD EPYC)."]}